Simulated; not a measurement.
{"formula": "VCr4Ir5", "space_group": "P4/mmm", "property": "magnetocrystalline anisotropy and orbital moments", "method": {"name": "r²SCAN with spin–orbit coupling, in the projected form, by second variation, summed by tetrahedra", "program": "dft", "known_error": "On 20 ferromagnetic metals in our tests, given their measured structures and orders, it had the measured easy direction for 16 and the anisotropy constant within a factor of two for 10, but another order can reverse its sign. r²SCAN has no unique form for spins that can tilt. On 60 random magnets with small cells, in the DFT code but with smearing, older PAW data and coarser k-meshes, the spin–orbit part in its multicollinear form, which we trust less, differed from the projected form's by a median of 21%, and had the other sign for 6. In the projected form, second variation came within 10% of self-consistent runs for 56 of the 58 of those that had both."}, "notes": ["With so heavy an element, second variation can be a third off a self-consistent result.", "The anisotropy is for 0 K, and includes the dipolar energy. We haven't tested the orbital moments against measurements.", "The remaining notes are on the crystal's structure and ground state.", "r²SCAN puts the magnetic metals Cr, Fe and Co too low in energy beside many of their compounds, so one that has been made can seem unstable, most of all where that element is among its competing phases.", "r²SCAN can give a metal moments that are too large, or that the real one lacks, and can choose the wrong order.", "r²SCAN's large moments on Cr made several metals' volumes over 5% too large in our tests."], "caution": "The crystal's structure or ground state is in some doubt; see the notes after the results.", "values": {"anisotropy_constant_MJ_per_m3": -13.6, "anisotropy_energy_meV_per_magnetic_atom": -2.9, "easy_plane_at_right_angles_to": "c", "direction_is_clear_of_the_k_point_error": true, "orbital_moments_μB": {"spins along c": {"V": -0.021, "Cr1": 0.021, "Cr2": 0.019}, "spins along a": {"V": -0.008, "Cr1": 0.041, "Cr2": 0.046}}}, "structure": {"cell": {"a": 2.72, "c": 18.427}, "sites": [["V", "1a", 0, 0, 0], ["Cr", "2g", 0, 0, 0.1996], ["Cr", "2g", 0, 0, 0.3999], ["Ir", "1d", 0.5, 0.5, 0.5], ["Ir", "2h", 0.5, 0.5, 0.0976], ["Ir", "2h", 0.5, 0.5, 0.2996]], "relaxed_in": "r²SCAN", "starting_structure": "a calculated one from the Alexandria database"}, "ground_state": {"method": "r²SCAN", "program": "dft", "energy_above_hull_meV_per_atom": 20, "magnetic_order": "antiferromagnetic", "kind_of_order_is_decided_in_this_method": false}, "notes_on_the_results": {"notes": ["In the calculated order, spins are opposed in all of the Cr1–Cr1 pairs at 2.72 Å and in all of the Cr2–Cr2 pairs at 2.72 Å. An element's sites are numbered as they come in the structure. The real crystal's pattern can be another.", "Spin–orbit coupling is added to the collinear state by second variation. In r²SCAN the spin moments within atomic spheres are V ±0.28, Cr1 ±2.63, Cr2 ±2.64 μB.", "The spins lie in the plane at right angles to c. Along c they cost 2.90 meV per magnetic atom more, so K = −13.63 MJ/m³, to within about 0.20 from the k-points and how they are summed.", "In meV per magnetic atom, the energy along a less that along c is made of −2.93 from spin–orbit coupling in second variation with smearing, −0.02 from removing the smearing and +0.05 from the dipolar fields between the atoms (without a sample's shape). Half the change in each element's spin–orbit energy is V +0.01, Cr +0.33, Ir −3.05. That splits what two elements cause together equally between them, and would add up to the first part if second order were exact.", "Orbital moments are means over a site's atoms, projected on orthogonalised (Löwdin) atomic orbitals, in second variation, and positive where parallel to the atom's spin.", "The dipolar part is summed over the spin density of the run without spin–orbit coupling. It leaves out each atom's field on itself, taking an atom to be all the points that lie nearest to it.", "In its projected form, r²SCAN sees the spin density only along the direction that is being tested, so a tilt of the spins away from that direction has no exchange field.", "By the DFT code's own check, the state without spin–orbit coupling may be unstable. No lower one was sought, and it could have another anisotropy.", "The finest k-mesh has 4,374 points. The directions' energies are summed on it by tetrahedra, which have no smearing but converge more slowly with the k-mesh. The density, the spin and orbital moments and the elements' shares have a Gaussian smearing of 0.1 eV. The PAW data and the cutoff, of 627 eV, are the defaults of the DFT code.", "The remaining notes are on the crystal's structure and ground state.", "The magnetic order is undecided, since the lowest states are too close to rank with confidence."]}, "run_times": {"this_property": ["r²SCAN single point (20 atoms, 162 k-points, spin-polarised): 82 s on 8 vCPUs (Intel Xeon).", "NumPy and SciPy, dipolar sum over the spin density: 24 s on 8 vCPUs (Intel Xeon).", "r²SCAN single point with force-theorem magnetic anisotropy, continued from the converged state, 3 runs (20 atoms, 162 k-points, spin-polarised): from 2.5 min to 14 min (4,374-point k-mesh for the non-self-consistent bands) on 8 vCPUs (Intel Xeon), summing to 25 min.", "Together these used 3.6 vCPU-hours."]}}